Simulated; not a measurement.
{"material": "amorphous Al₆₀Si₂₆Hf₁₄ oxide", "family": "amorphous high-κ oxides", "design": {"base": "Al", "second": "Si", "second_percent": 26, "third": "Hf", "third_percent": 14, "fourth": null, "fourth_percent": 0, "nitrogen": 0}, "nominal_atomic_percent": {"Al": 22.22, "Hf": 5.19, "O": 62.96, "Si": 9.63}, "method": "One cell of this glass, which learned potentials quenched from the melt and DFT then relaxed. One cell's values scatter about the glass's. Springs kept the hot anions from pairing. So fast a quench leaves more disorder than a real glass has, and the composition may really crystallise or unmix. VASP then calculated the cells in r²SCAN+rVV10 at one k-point, without spin. A cell counts as relaxed if no force is over 0.15 eV/Å. A learned potential proposes how the ions follow a strain or a field, and directions in which it slides are pinned. That can leave one cell's modulus a fifth too high. The moduli are Voigt's averages, an upper bound. Neighbours are counted within 1.32 times the cation's usual distance to its three nearest anions, and their means are over the cations. The mean bond length averages each kind of bond's median. The formation energy is from the elements' crystals and molecules, whose runs had their own cutoff and k-meshes, with no correction. The electrons' responses are plain r²SCAN's. The spectrum is of independent electrons on a finer mesh, with the empty bands raised by HSE06's shift. Tauc's line is fitted where α is 30,000 to 200,000 per cm, and no gap is given where it ends well below the cells' lowest transitions. The index is at 633 nm, from ε∞ in a finite field, with that spectrum's dispersion.", "check_against_measurements": {"summary": "Against measurements on dense films and bulk glasses of oxides and oxynitrides, this method's mean error, and its root-mean-square error in a change, were: density 1% low and 5% (45 cases); Young's modulus 18% low and 21% (29 cases); index 1% high and 3% (34 cases); dielectric constant κ 3% low and 37% (76 cases); Tauc gap 13% low and 23% (31 cases, and 1 with no value). Over amorphous materials of all sorts, they were 1% high and 2% for 50 bond lengths, and 1% high and 13% for 53 coordination numbers. No formation energy or thermal conductivity was compared.", "properties": {"density": {"bar": "met", "least_change_taken_as_resolved": "12%"}, "Young's modulus": {"bar": "missed, with an error in a change of 21% (23% among films), against a bar of 11% and 64% for predicting no change", "least_change_taken_as_resolved": "26%"}, "refractive index": {"bar": "missed, with an error in a change of 4.1% among films, against a bar of 3.5% and 19% for predicting no change", "least_change_taken_as_resolved": "7%"}, "dielectric constant κ": {"bar": "missed, with an error in a change of 37% (45% among films), against a bar of 15% and 90% for predicting no change", "least_change_taken_as_resolved": "57%"}, "Tauc gap": {"bar": "missed, with an error in a change of 23%, against a bar of 9% and 39% for predicting no change", "least_change_taken_as_resolved": "26%"}, "mean bond length": {"bar": "missed, with an error in a change of 2.7% among films, against a bar of 2% and 22% for predicting no change", "least_change_taken_as_resolved": "4%"}, "mean coordination number": {"bar": "missed, with an error in a change of 13% (15% among films), against a bar of 10% and 69% for predicting no change", "least_change_taken_as_resolved": "17%"}}}, "atoms_in_the_cell": {"Al": 22, "Hf": 5, "O": 61, "Si": 9}, "density_g_per_cm3": 4.166, "youngs_modulus_gpa": 136.811, "mean_coordination": 4.778, "mean_bond_length_angstrom": 1.84, "formation_energy_ev_per_atom": -3.226, "static_dielectric_constant": 10.345, "refractive_index": 1.721, "tauc_gap_ev": 6.322, "bulk_modulus_gpa": 103.244, "shear_modulus_gpa": 53.477, "electronic_dielectric_constant": 2.913, "hse06_gap_between_levels_at_gamma_ev": 6.174, "failures": [], "structure_from_the_learned_potential": {"cubic_cell_side_angstrom": 10.284, "positions_angstrom": {"Al": [[2.017, 0.54, 10.092], [3.545, 1.828, 2.265], [8.687, 3.819, 3.992], [9.915, 4.399, 7.119], [6.26, 6.934, 7.997], [6.829, 7.963, 5.039], [2.139, 3.252, 7.271], [0.452, 1.694, 5.472], [10.21, 5.832, 1.701], [7.794, 3.232, 9.929], [9.224, 0.887, 0.574], [8.245, 8.389, 2.03], [4.715, 5.627, 6.368], [6.871, 9.749, 7.905], [5.691, 9.827, 3.037], [5.306, 2.447, 7.89], [1.621, 7.081, 6.808], [4.578, 1.28, 4.75], [3.638, 3.137, 10.14], [9.451, 9.028, 6.697], [5.939, 1.154, 0.07], [5.633, 8.223, 0.271]], "Hf": [[3.338, 5.539, 1.777], [7.897, 0.728, 4.885], [3.227, 8.306, 4.576], [9.858, 6.628, 4.616], [10.178, 8.651, 9.517]], "O": [[6.002, 0.799, 8.59], [9.565, 6.767, 0.129], [5.25, 8.553, 4.283], [1.923, 2.4, 9.987], [4.462, 1.325, 6.525], [7.14, 6.561, 3.899], [5.994, 8.462, 8.809], [6.128, 6.849, 6.298], [6.154, 1.107, 3.978], [9.548, 2.616, 10.102], [7.115, 7.331, 0.893], [7.566, 1.578, 0.549], [5.255, 5.629, 2.203], [0.6, 3.335, 6.11], [9.17, 2.205, 4.396], [1.234, 7.622, 5.005], [0.24, 5.93, 6.523], [7.639, 6.296, 8.73], [0.275, 0.33, 9.688], [0.871, 4.044, 8.446], [4.774, 5.973, 8.167], [8.661, 7.893, 5.571], [3.386, 6.874, 5.977], [3.05, 0.112, 8.685], [3.216, 4.268, 6.149], [7.991, 4.75, 0.574], [1.312, 9.186, 2.943], [9.847, 0.854, 2.214], [9.711, 0.236, 5.847], [9.476, 7.316, 2.669], [2.104, 0.945, 1.636], [5.898, 3.97, 6.903], [1.433, 1.254, 4.109], [4.188, 7.214, 0.109], [3.039, 9.627, 6.017], [6.016, 3.056, 9.504], [3.657, 2.972, 8.327], [8.562, 9.265, 8.224], [6.936, 9.593, 6.142], [0.697, 4.48, 0.876], [2.594, 5.105, 3.617], [9.832, 4.97, 3.343], [3.452, 3.516, 1.66], [7.329, 2.004, 6.374], [4.007, 0.327, 3.313], [7.503, 9.315, 3.375], [5.761, 9.714, 1.193], [5.006, 5.022, 4.645], [2.262, 6.768, 8.436], [0.563, 8.408, 7.563], [3.8, 2.702, 4.048], [8.402, 3.752, 8.059], [1.499, 6.695, 1.634], [8.825, 9.343, 0.663], [4.33, 1.564, 0.613], [1.781, 8.92, 0.351], [3.4, 7.839, 2.527], [7.083, 3.98, 3.356], [8.43, 4.462, 5.719], [3.287, 4.944, 10.041], [1.855, 1.508, 6.821]], "Si": [[6.215, 5.324, 3.45], [7.459, 3.579, 6.716], [0.662, 3.428, 9.981], [8.014, 6.229, 10.272], [3.517, 4.221, 4.546], [1.994, 8.229, 1.804], [3.554, 6.296, 9.193], [1.006, 0.521, 2.771], [3.086, 0.492, 7.137]]}}, "structure_relaxed_by_dft": {"cubic_cell_side_angstrom": 10.267, "positions_angstrom": {"Al": [[2.038, 0.555, 10.083], [3.53, 1.817, 2.255], [8.671, 3.812, 3.98], [9.892, 4.4, 7.13], [6.251, 6.914, 7.978], [6.815, 7.953, 5.029], [2.132, 3.259, 7.266], [0.438, 1.702, 5.48], [10.212, 5.834, 1.714], [7.771, 3.219, 9.915], [9.21, 0.88, 0.576], [8.247, 8.379, 2.023], [4.696, 5.63, 6.346], [6.858, 9.735, 7.89], [5.672, 9.794, 3.026], [5.295, 2.441, 7.867], [1.618, 7.079, 6.787], [4.55, 1.251, 4.737], [3.68, 3.133, 10.11], [9.429, 9.022, 6.687], [5.914, 1.131, 0.073], [5.63, 8.2, 0.273]], "Hf": [[3.331, 5.524, 1.76], [7.88, 0.719, 4.854], [3.197, 8.306, 4.544], [9.816, 6.601, 4.626], [10.178, 8.645, 9.494]], "O": [[5.99, 0.803, 8.571], [9.566, 6.75, 0.127], [5.237, 8.529, 4.278], [1.943, 2.405, 9.974], [4.455, 1.327, 6.512], [7.146, 6.538, 3.9], [5.991, 8.442, 8.795], [6.119, 6.836, 6.281], [6.128, 1.092, 3.96], [9.54, 2.619, 10.121], [7.115, 7.319, 0.894], [7.547, 1.563, 0.527], [5.251, 5.638, 2.189], [0.593, 3.343, 6.114], [9.156, 2.207, 4.397], [1.217, 7.604, 4.984], [0.226, 5.934, 6.535], [7.634, 6.273, 8.709], [0.287, 0.339, 9.681], [0.865, 4.046, 8.449], [4.756, 5.972, 8.143], [8.64, 7.891, 5.564], [3.37, 6.878, 5.961], [3.049, 0.098, 8.668], [3.205, 4.273, 6.138], [7.968, 4.735, 0.576], [1.357, 9.171, 2.959], [9.797, 0.803, 2.241], [9.686, 0.246, 5.843], [9.479, 7.314, 2.67], [2.065, 0.969, 1.644], [5.88, 3.976, 6.897], [1.425, 1.258, 4.124], [4.177, 7.205, 0.106], [3.033, 9.634, 5.983], [5.965, 3.052, 9.513], [3.648, 2.963, 8.3], [8.548, 9.259, 8.217], [6.925, 9.582, 6.129], [0.735, 4.478, 0.905], [2.586, 5.084, 3.592], [9.815, 4.959, 3.331], [3.518, 3.502, 1.651], [7.299, 2.004, 6.346], [3.984, 0.305, 3.291], [7.485, 9.284, 3.369], [5.763, 9.693, 1.187], [4.995, 5.005, 4.63], [2.24, 6.767, 8.425], [0.569, 8.415, 7.536], [3.778, 2.678, 4.044], [8.378, 3.725, 8.055], [1.514, 6.696, 1.629], [8.818, 9.321, 0.648], [4.288, 1.507, 0.591], [1.797, 8.922, 0.349], [3.431, 7.826, 2.507], [7.067, 3.958, 3.346], [8.417, 4.465, 5.71], [3.283, 4.93, 10.011], [1.842, 1.513, 6.822]], "Si": [[6.204, 5.311, 3.436], [7.438, 3.576, 6.7], [0.679, 3.427, 9.986], [8.01, 6.214, 10.253], [3.504, 4.202, 4.533], [2.021, 8.225, 1.793], [3.539, 6.29, 9.171], [0.993, 0.52, 2.79], [3.078, 0.498, 7.126]]}}, "run_times": ["melt and quench on the learned potential PET-MAD-S 1.6 (with VASP's single points, to correct its pressure), 6 runs (97 to 100 atoms): 6,521 to 7,112 s each on 4 vCPUs (AMD EPYC).", "r²SCAN+rVV10 relaxation in VASP, 6 runs (97 to 100 atoms): 231 to 605 s each on 16 vCPUs (AMD EPYC, Intel Xeon).", "r²SCAN response to a field in VASP, 4 runs (97 to 100 atoms): 555 to 1,516 s each on 16 vCPUs (AMD EPYC, Intel Xeon).", "r²SCAN+rVV10 force constants in VASP, 4 runs (97 to 100 atoms): 490 to 914 s each on 16 vCPUs (AMD EPYC, Intel Xeon).", "r²SCAN+rVV10 elastic constants in VASP, with no result: 1,140 s on 16 vCPUs (AMD EPYC).", "HSE06 levels in VASP, 4 runs (97 to 100 atoms): 80 to 155 s each on 16 vCPUs (AMD EPYC).", "r²SCAN optical spectrum in VASP, 4 runs (97 to 100 atoms): 446 to 584 s each on 16 vCPUs (AMD EPYC).", "r²SCAN+rVV10 elastic constants in VASP, 5 runs (97 to 100 atoms): 902 to 1,149 s each on 16 vCPUs (AMD EPYC)."]}